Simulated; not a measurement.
{"formula": "Li4Sm3YSe8", "space_group": "R-3m", "property": "effective masses", "method": {"name": "r²SCAN without spin–orbit coupling or phonons, as the bare bands' conductivity masses, averaged over each edge's carriers at 300 K", "program": "Our DFT code and BoltzTraP2 26.3.1", "known_error": "We have no test with 4f electrons in the core, and in our tests against HSE06 with spin–orbit coupling, r²SCAN's mean masses were 8% off for the electrons of 12 semiconductors and 13% off for the holes of nine, which were mostly too light."}, "notes": ["A carrier's mass is the harmonic mean over directions.", "The distance to the next band is the least at one k-point, among the states within 0.1 eV of the edge.", "Real 4f levels, which are left out, can lie within the gap, and then take the place of a band edge.", "The calculated cell is nearly 4 copies of a smaller one. That folds the bands, so the next band can be the same one, brought from another wavevector.", "The remaining notes are on the crystal's structure and ground state.", "Sm is calculated as trivalent, with its 4f electrons held in the core, so their moment and levels are left out. Its PAW file is pslibrary's, regenerated with an added f projector that was set by agreement with VASP.", "Sm's empty 4f level may really lie below the conduction band, and narrow the gap.", "The gap in r²SCAN is typically 20 to 30% too narrow, by our tests."], "structure": {"cell": {"a": 8.246, "c": 19.537}, "sites": [["Li", "3a", 0, 0, 0], ["Li", "9e", 0.5, 0, 0], ["Sm", "9d", 0.5, 0, 0.5], ["Y", "3b", 0, 0, 0.5], ["Se", "6c", 0, 0, 0.252], ["Se", "18h", 0.1645, 0.8355, 0.5847]], "relaxed_in": "r²SCAN", "starting_structure": "a calculated one from the Alexandria database"}, "values": {"electron_mass_mₑ": 0.51, "electron_masses_by_direction_mₑ": {"in the ab plane": 0.47, "along c": 0.58}, "electron_density_of_states_mass_mₑ": 0.8, "effective_density_of_conduction_states_at_300_K_per_cm3": 1.8e+19, "distance_to_the_next_conduction_band_eV": 0.02, "hole_mass_mₑ": 0.76, "hole_masses_by_direction_mₑ": {"in the ab plane": 1.9, "along c": 0.34}, "hole_density_of_states_mass_mₑ": 1.8, "effective_density_of_valence_states_at_300_K_per_cm3": 6e+19, "distance_to_the_next_valence_band_eV": 0.09}, "ground_state": {"method": "r²SCAN", "program": "our DFT code", "energy_above_hull_meV_per_atom": 1, "magnetic_order_without_4f_moments": "none"}, "run_times": {"this_property": ["Our DFT code, r²SCAN single point with band energies (16 atoms, 3×3×3 k-mesh, bands at 19 k-points): 22 s on 4 vCPUs (Intel Xeon).", "Our DFT code, r²SCAN single point with band energies, 5 runs (16 atoms, 3×3×3 k-mesh): from 22 s (bands at 110 k-points) to 53 s (bands at 320 k-points) on 16 vCPUs (Intel Xeon), summing to 2.8 min.", "BoltzTraP2, band interpolation and Boltzmann transport (16 atoms, 6 bands, 594 irreducible k-points): 11 s on 4 vCPUs (AMD EPYC).", "Together these used 47 vCPU-minutes."]}}